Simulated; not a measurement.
{"formula": "Mn3O5", "space_group": "P-1", "property": "magnetic moments under pressure", "method": {"name": "r²SCAN+U (U = 1.7 eV on Mn), from cells of slightly less and more volume with the shape and atoms relaxed, at 0 K", "program": "dft", "known_error": "In our tests of r²SCAN on three strongly magnetic metals, the net moment's fall with pressure was within 12% of the measured one in two of them, but three times too small in YFe₂, and in 29 crystals whose d ln m/d ln V was 1 or more, another meta-GGA found no magnetic order in half, and typically differed by a factor of two in the rest."}, "notes": ["The remaining notes are on the crystal's structure and ground state.", "r²SCAN+U can choose the wrong magnetic order, or give one to a crystal that really has none."], "caution": "The crystal's structure or ground state is in some doubt; see the notes after the results.", "values": {"log_moment_slope_with_log_volume": 0.28, "hydrostatic_bulk_modulus_GPa": 153}, "structure": {"cell": {"a": 5.017, "b": 5.43, "c": 7.298, "alpha": 108.82, "beta": 93.46, "gamma": 115.32}, "sites": [["Mn", "1a", 0, 0, 0], ["Mn", "1b", 0, 0, 0.5], ["Mn", "2i", 0.3735, 0.7327, 0.2822], ["Mn", "2i", 0.3712, 0.7633, 0.7884], ["O", "2i", 0.02, 0.3679, 0.1571], ["O", "2i", 0.2123, 0.9976, 0.2348], ["O", "2i", 0.2684, 0.8572, 0.5686], ["O", "2i", 0.3406, 0.3927, 0.6554], ["O", "2i", 0.4059, 0.1643, 0.9551]], "relaxed_in": "r²SCAN+U (U = 1.7 eV on Mn)", "starting_structure": "a guess, made by putting other elements into another crystal's structure, and relaxing or resizing it with learned potentials"}, "ground_state": {"method": "r²SCAN+U", "program": "dft", "energy_above_hull_meV_per_atom": 38, "magnetic_order": "ferromagnetic", "kind_of_order_is_decided_in_this_method": false}, "notes_on_the_results": {"notes": ["With 2% less and more volume (steps of 0.02 in ln V), and the shape and atoms relaxed, in the same magnetic order, the pressure changes by +3.25 and −2.88 GPa, which is a bulk modulus of 153 GPa. Each 1% of volume changes a by 0.26%, b by 0.24% and c by 0.55%, and the angles too.", "The integral of the spin density's size, which is 1.48 μB per atom, changes by −0.53% when squeezed and by +0.58% when stretched, so d ln m/d ln V is 0.28. The net moment doesn't change.", "The remaining notes are on the crystal's structure and ground state.", "The magnetic order is undecided, since the lowest states are too close to rank with confidence.", "The crystal comes out as a metal with its U, which suits insulators: a U favours moments, and an order of charges or orbitals that would open a gap can be missed."]}, "run_times": {"this_property": ["r²SCAN+U relaxation in a fixed cell, 9 runs (16 atoms, 540 k-points, spin-polarised): from 77 s (2 steps) to 3.0 min (5 steps) on 16 vCPUs (AMD EPYC), summing to 19 min."]}}